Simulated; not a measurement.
{"formula": "K2BiPuO6", "space_group": "Fm-3m", "property": "magnetic ordering temperature, exchange couplings and magnons", "method": {"name": "r²SCAN linear response, with a classical Monte Carlo", "program": "The DFT code and UppASD 6.0.2", "known_error": "Our tests had too few crystals with such spins to give its error."}, "notes": ["The spins are turned slightly, with all the electrons free to relax, and the energy is mapped on E = −Σ J e·e over pairs of unit vectors, so a positive J favours parallel spins.", "The response is on a k-mesh of 64 points, with 212 empty bands and a smearing of 0.05 eV.", "The response leaves out the U with which the crystal was relaxed.", "The Curie–Weiss temperature is much rougher than an ordering temperature, and can have the wrong sign where couplings compete.", "With the same couplings, quantum spins S would have mean-field and Curie–Weiss temperatures (S + 1)/S times as large as these classical ones.", "The remaining notes are on the crystal's structure and ground state.", "The ground state's two gaps alone don't show whether spin–orbit coupling has inverted the bands.", "With spin–orbit coupling a gap in r²SCAN+U is usually too narrow, unless the bands are inverted, so it needn't be nearer the real one than the gap without.", "r²SCAN+U can choose the wrong magnetic order, or give one to a crystal that really has none."], "caution": "Some of these results are doubtful; see the notes after them.", "structure": {"cell": {"a": 8.602}, "sites": [["K", "8c", 0.25, 0.25, 0.25], ["Bi", "4a", 0, 0, 0], ["Pu", "4b", 0.5, 0.5, 0.5], ["O", "24e", 0.2658, 0, 0]], "relaxed_in": "r²SCAN+U (U = 1 eV on Pu)", "starting_structure": "a calculated one from the Alexandria database"}, "values": {"neel_temperature_K": null}, "ground_state": {"method": "r²SCAN+U", "program": "dft", "energy_above_hull_meV_per_atom": 28, "magnetic_order": "antiferromagnetic"}, "notes_on_the_results": {"notes": ["Because of the f moments of Pu, none of the figures below is given as a value.", "In this calculation it is an insulator. Its spins are Pu 1.07 μB, with what they induce around them. Spin–orbit coupling is left out, and the functional describes the f moments of Pu badly, so what follows may be far from the truth.", "The chief couplings in meV, each with the first atom's number of such neighbours and how their spins lie: Pu–Pu −1.41 (12 at 6.08 Å, half opposed), −3.80 (6 at 8.60 Å, opposed), −0.02 (24 at 10.53 Å, half opposed).", "All of one atom's couplings add up to: Pu +20.1 meV. In such a sum each counts as positive where it favours this order. The model fades them out between 7 and 14 Å, and each sum is of the faded ones, though the chief couplings are given whole. In the model, parallel spins lie 29 meV per spin above this order, with the structure held.", "In the model this order is stable against every small turn, so no spiral, canting or other order lies lower.", "In a classical Monte Carlo (UppASD) it orders at 54 K, against 77 K in mean field. The order's stiffness depends on distant couplings, which fade out of the model between 7 and 14 Å, so the Monte Carlo's figure is rough. Couplings that oppose this order cancel 30% of those that favour it. The Monte Carlo's figure is sensitive to errors in that share. The Curie–Weiss temperature is −144 K for these classical spins.", "Magnons, by UppASD's linear spin-wave theory without anisotropy: their band is 53 meV wide, and long waves travel at 40 km/s in the fastest direction and 30 in the slowest. But the long waves depend too much on distant couplings for that to be given as a value.", "In our tests this response put near neighbours' couplings up to about 4 meV too far in favour of the order that it started from. With couplings as weak as these, that can decide whether the order is stable, and raise its temperature and its magnons' energies and speeds.", "The remaining notes are on the crystal's structure and ground state.", "The ground state's moments on plutonium are the spins alone, without the orbital moments that spin–orbit coupling brings. The real moments on plutonium, and their order, may be quite different, or they may vanish."]}, "run_times": {"this_property": ["r²SCAN single point (20 atoms, 49 k-points, spin-polarised, light settings): 41 s on 4 vCPUs (Intel Xeon).", "r²SCAN single point with exchange couplings (20 atoms, 64 k-points, spin-polarised): 5.4 min on 16 vCPUs (Intel Xeon).", "UppASD, classical Heisenberg Monte Carlo temperature scan with the model's ground state and spin waves (2 spins and 78 couplings per cell, supercells of some thousands of spins): 20 s on 16 vCPUs (AMD EPYC).", "Together these used 95 vCPU-minutes."]}}